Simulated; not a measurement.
{"formula": "Mo3Rh3Pd2", "space_group": "Immm", "property": "relaxed structure and formation energy", "method": {"name": "r²SCAN", "program": "dft", "known_error": "On alloys and other crystals with few anions or none in our tests, it missed measured formation enthalpies by 0.05 eV per atom and volumes by 1.5% on average. Its competing phases and elements may have used any of our builds. Put on one zero, their energies agreed within 0.13 meV per atom in nine of ten, but about one magnetic run in fifty ended in another state."}, "notes": ["A learned potential took the relaxation's first steps, and DFT finished it. No distortion of lower symmetry was looked for, except any that an order of spins or orbitals brings, so the crystal may be unstable against one.", "The hull is built from a list of measured and predicted phases of these elements, in the same method. Most of those were relaxed by a learned potential and then loosely by DFT, which in a few left the potential's cell as it was.", "In our tests the cohesive energies of 22 transition metals missed by 0.4 eV per atom on average, and a compound carries its elements' errors in proportion.", "The states at the Fermi level are averaged over about 0.1 eV.", "A label such as Mo1 counts that element's sites, in the structure's order.", "The formation energy is relative to bcc Mo, fcc Rh and fcc Pd (ferromagnetic in r²SCAN, unlike the real metal; the moments lower that metal by about 10 meV per Pd atom).", "Our list of phases has no other structure of this formula, so none was compared."], "values": {"formation_energy_eV_per_atom": -0.112, "energy_above_hull_meV_per_atom": 62, "cohesive_energy_eV_per_atom": 5.29, "band_gap_eV": 0.0, "states_at_fermi_level_per_eV_per_atom": 0.83, "unenhanced_sommerfeld_coefficient_mJ_per_K2_per_mol_of_atoms": 1.95, "density_g_per_cm3": 11.54, "volume_Å3_per_atom": 14.56, "magnetic_order": "none", "dimensions_of_bonding": 3, "is_polar": false, "nearest_neighbours_Å": {"Mo–Rh": 2.69, "Rh–Rh": 2.69, "Pd–Pd": 2.72, "Mo–Mo": 2.73}, "neighbours": {"Mo1": "8 Rh (4 at 2.69 and 4 at 2.72 Å) and 4 Mo at 2.73 Å [cuboctahedron]", "Mo2": "2 Mo at 2.73 Å, 6 Rh at 2.73 Å and 4 Pd (2 at 2.76 and 2 at 2.78 Å) [cuboctahedron]", "Rh1": "4 Rh at 2.69 Å and 8 Mo (4 at 2.72 and 4 at 2.73 Å) [cuboctahedron]", "Rh2": "2 Rh at 2.69 Å, 6 Mo (2 at 2.69 and 4 at 2.73 Å) and 4 Pd (2 at 2.79 and 2 at 2.82 Å) [cuboctahedron]", "Pd": "4 Pd at 2.72 Å, 4 Mo (2 at 2.76 and 2 at 2.78 Å) and 4 Rh (2 at 2.79 and 2 at 2.82 Å) [cuboctahedron]"}, "lowest_mixture_of_other_formulas": [{"formula": "MoRh2", "space_group": "Pnma", "share_of_atoms": 0.562, "formation_energy_eV_per_atom": -0.256, "structure_is_from": "Alexandria"}, {"formula": "MoPd2", "space_group": "Immm", "share_of_atoms": 0.375, "formation_energy_eV_per_atom": -0.079, "structure_is_from": "the Materials Project"}, {"formula": "Mo", "share_of_atoms": 0.062}], "energy_above_that_mixture_meV_per_atom": 62}, "structure": {"cell": {"a": 3.844, "b": 3.863, "c": 15.691}, "sites": [["Mo", "2a", 0, 0, 0], ["Mo", "4j", 0.5, 0, 0.1231], ["Rh", "2c", 0.5, 0.5, 0], ["Rh", "4j", 0.5, 0, 0.3803], ["Pd", "4i", 0, 0, 0.251]], "relaxed_in": "r²SCAN", "before_relaxation": {"source": "a calculated one from the Alexandria database", "space_group": "Immm", "cell": {"a": 3.879, "b": 3.894, "c": 15.82}, "sites": [["Mo", "2a", 0, 0, 0], ["Mo", "4j", 0.5, 0, 0.1233], ["Rh", "2c", 0.5, 0.5, 0], ["Rh", "4j", 0.5, 0, 0.3802], ["Pd", "4i", 0, 0, 0.251]]}}, "notes_on_the_results": {"notes": ["No lower state came from starting with parallel or opposed spins."]}, "run_times": {"relaxation_and_ground_state": ["The learned potential PET-MAD, first guess at the structure, which DFT may not use (8 atoms): 10 s on 4 vCPUs (Intel Xeon).", "r²SCAN single point, 19 runs (8 atoms): from 10 s (320 k-points, light settings) to 27 s (320 k-points, spin-polarised, light settings) on 4 vCPUs (AMD EPYC), summing to 5.6 min.", "r²SCAN single point, 4 runs (16 atoms, spin-polarised, light settings): from 15 s (160 k-points) to 18 s (200 k-points) on 16 vCPUs (AMD EPYC), summing to 66 s.", "r²SCAN relaxation, 2 runs (8 atoms): 11 s (320 k-points, 5 steps) and 15 s (800 k-points, 4 steps) on 16 vCPUs (AMD EPYC).", "r²SCAN single point with band energies (8 atoms, 392 k-points, bands at 296 k-points): 11 s on 16 vCPUs (AMD EPYC).", "Together these used 51 vCPU-minutes."]}}